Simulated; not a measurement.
{"formula": "BaLaGe", "space_group": "P4/nmm", "property": "altermagnetism and spin splitting", "method": {"name": "r²SCAN", "program": "dft", "known_error": "Its classing of a given order agreed with a second analysis for all 137 antiferromagnets in our tests, so it is as sure as the calculated order and structure."}, "notes": ["These values belong to the calculated collinear order, which may well not be the real one, and another order would have others.", "The remaining notes are on the crystal's structure and ground state.", "r²SCAN can give a metal moments that are too large, or that the real one lacks, and can choose the wrong order."], "caution": "The crystal's structure or ground state is in some doubt; see the notes after the results.", "structure": {"origin_choice": 2, "cell": {"a": 4.942, "c": 8.691}, "sites": [["Ba", "2c", 0.25, 0.25, 0.3669], ["La", "2a", 0.75, 0.25, 0], ["Ge", "2c", 0.25, 0.25, 0.764]], "relaxed_in": "r²SCAN", "starting_structure": "a calculated one from the Alexandria database"}, "values": {"is_altermagnet": false, "largest_spin_moment_within_a_sphere_μB": 0.26}, "ground_state": {"method": "r²SCAN", "program": "dft", "energy_above_hull_meV_per_atom": 67, "magnetic_order": "antiferromagnetic", "kind_of_order_is_decided_in_this_method": false}, "notes_on_the_results": {"notes": ["In the calculated order, spins are parallel out to 7.81 Å, and opposed in all of the La–La pairs at 8.69 Å and in all at 9.36 Å. The real crystal's pattern can be another.", "It isn't an altermagnet, since a translation takes one spin's atoms to the other's, which makes the two spins' bands the same at every k-point. None of the orders that were searched is one.", "The remaining notes are on the crystal's structure and ground state.", "The crystal's relaxation began in space group Pmmn with 6 atoms in the primitive cell, and ended within 0.03 Å of the higher symmetry of space group P4/nmm.", "The magnetic order is undecided, since the lowest states are too close to rank with confidence."]}}